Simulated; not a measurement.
{"formula": "C11H18N4S3", "space_group": "P2_1", "property": "band gap", "method": {"name": "HSE06, without phonons or spin–orbit coupling, but for the values that name the coupling", "program": "dft", "known_error": ""}, "notes": ["HSE06's band edges were sought on its k-mesh, at points where the ground state's bands lie at or near their edges, and where its own levels pointed to a narrower gap. So a place that symmetry doesn't fix is usually taken from those bands, and is only rough.", "Coordinates of k are in the reciprocal axes of the conventional cell."], "values": {"band_gap_eV": 3.35, "gap_type": "indirect", "valence_top_at": "Γ", "conduction_bottom_at": "zone-boundary point k = (0.5, 0, −0.5)", "least_direct_gap_eV": 3.68, "least_direct_gap_at": "near k = (0.42, 0, −0.28)", "band_gap_with_spin_orbit_eV": 3.35}, "structure": {"cell": {"a": 5.546, "b": 9.771, "c": 12.781, "beta": 101.36}, "sites": [["C", "2a", -0.0091, 0, 0.1651], ["C", "2a", 0.0332, 0.2916, 0.5925], ["C", "2a", 0.0296, 0.2896, 0.2428], ["C", "2a", 0.0597, 0.2126, 0.0604], ["C", "2a", 0.0977, 0.0597, 0.0733], ["C", "2a", 0.1448, 0.8723, 0.4906], ["C", "2a", 0.2242, 0.5812, 0.8104], ["C", "2a", 0.2322, 0.72, 0.6455], ["C", "2a", 0.3283, 0.3937, 0.1648], ["C", "2a", 0.3897, 0.7104, 0.2167], ["C", "2a", 0.4891, 0.5851, 0.2822], ["H", "2a", -0.0301, 0.8289, 0.3274], ["H", "2a", 0.0166, 0.6834, 0.4117], ["H", "2a", 0.0071, 0.0142, -0.0024], ["H", "2a", 0.0728, 0.3957, 0.8548], ["H", "2a", 0.1001, 0.9815, 0.4845], ["H", "2a", 0.1337, 0.7384, 0.968], ["H", "2a", 0.1658, 0.2534, 0.0041], ["H", "2a", 0.1336, -0.0056, 0.2375], ["H", "2a", 0.2199, 0.3027, 0.5782], ["H", "2a", 0.1938, 0.7221, 0.2161], ["H", "2a", 0.2924, 0.0347, 0.0838], ["H", "2a", 0.3323, 0.521, 0.7646], ["H", "2a", 0.3353, 0.8593, 0.4812], ["H", "2a", 0.3474, 0.6174, 0.8825], ["H", "2a", 0.3231, 0.0622, 0.7269], ["H", "2a", 0.416, 0.7007, 0.1346], ["H", "2a", 0.4837, 0.8027, 0.2517], ["H", "2a", 0.4911, 0.6024, 0.367], ["N", "2a", 0.1253, 0.8288, 0.5968], ["N", "2a", 0.1422, 0.6995, 0.7412], ["N", "2a", 0.1438, 0.2915, 0.1592], ["N", "2a", 0.3369, 0.4658, 0.2518], ["S", "2a", 0.1159, 0.4119, 0.3393], ["S", "2a", 0.4384, 0.6162, 0.6054], ["S", "2a", 0.5015, 0.4135, 0.0714]], "relaxed_in": "r²SCAN+rVV10", "starting_structure": "a measured one from the Crystallography Open Database"}, "ground_state": {"method": "r²SCAN+rVV10", "program": "dft", "energy_above_hull_meV_per_atom": 173, "band_gap_eV": 2.64, "magnetic_order": "none"}, "notes_on_the_results": {"notes": ["Spin–orbit coupling doesn't change the gap in r²SCAN on this structure, and so is taken not to change HSE06's.", "The remaining notes are on the crystal's structure and ground state.", "Its volume ends 6% smaller than in the measured structure from which it began. The calculation leaves out thermal and zero-point expansion."]}, "run_times": {"this_property": ["HSE06 single point with band energies (72 atoms, 16 k-points, bands at 5 k-points): 87 s on 32 vCPUs (Intel Xeon).", "r²SCAN single point, 2 runs (72 atoms): 7 s (16 k-points) and 34 s (72 k-points) on 16 vCPUs (Intel Xeon).", "r²SCAN single point with band energies, 3 runs (72 atoms, 16 k-points): from 27 s (bands at 30 k-points) to 42 s (bands at 67 k-points) on 16 vCPUs (Intel Xeon), summing to 1.7 min.", "r²SCAN+SOC single point with band energies (72 atoms, 16 k-points, with a search for the band edges over many further k-points): 3.0 min on 16 vCPUs (Intel Xeon).", "Together these used 2.2 vCPU-hours.", "Of these, the runs added for a study of the band edges with spin–orbit coupling (methods run: r²SCAN, r²SCAN+SOC) used 86 vCPU-minutes.", "A calculation may also rest on runs that weren't added for it."]}}